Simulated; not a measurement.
{"formula": "CsCaCo2Cl8", "space_group": "P-1", "property": "orbital make-up of the electronic states", "method": {"name": "r²SCAN+U+rVV10 (U = 2.3 eV on Co), with Löwdin's projections of the states", "program": "our DFT code", "known_error": "In our tests on eleven compounds of Cr to Ni, VASP's U, which acts on other orbitals than our DFT code's, gave the d states 1 to 9 points more of the valence edge, in one made the lowest empty state another band's, and moved the d states' centre up by up to 0.4 eV and the anion's p down by up to 0.6 in the five where those were compared, while another choice of orbitals often changes a share by 10 to 60% of itself."}, "notes": ["Our DFT code projects the states on free atoms' orbitals, made orthogonal by Löwdin's method, and our own script averages over energy, so counts and shares are approximate.", "A shell's centre is the mean energy of the middle 80% of its filled states, over all its element's atoms, and its marks are the means around their 10% and 90% points. Its count includes its share of the bonds, so a formally empty shell has one too.", "Energies are from the valence-band top, and states are counted down to −12 eV, or −17 for Cs 5p and Cl 3p. A shell may have gaps between its marks, so its centre is a mean and needn't be a level. Weight in a distant band can pull a mark far out, and the centre too.", "The U lowers the filled states of the shell that it acts on and raises the empty ones, so these figures depend on its size.", "The shares of the highest filled and the lowest empty state are means over any states that are degenerate with them. Those within 0.3 eV can differ, since a flatter band nearby can outweigh that state.", "The rest of the states lies in shells that aren't named, such as most elements' outer s, or in no orbital, as between the atoms. Most metals' empty p shells aren't projected on, so their neighbours' counts and shares take in part of that weight.", "The empty d shell of Ca is projected on for the shares, and not for the counts.", "The empty d shell of Cs isn't projected on, so the other atoms' shares take in part of that weight.", "The d shell of Ca is wide enough to take in part of the neighbours' states, so its weight in the filled states can be too high.", "These states are calculated without spin–orbit coupling, which would split Cs 5p.", "The remaining notes are on the crystal's structure and ground state.", "In our tests on five chlorides and bromides, the gap in r²SCAN with a U was up to 1.5 eV too narrow.", "r²SCAN+U+rVV10 can choose the wrong magnetic order, or give one to a crystal that really has none."], "caution": "The crystal's structure or ground state is in some doubt; see the notes after the results.", "values": {"filled_shells": {"Cs 5p": {"electrons_per_atom": 6.0, "centre_eV": -6.2, "lower_mark_eV": -6.3, "upper_mark_eV": -5.9}, "Co 3d": {"electrons_per_atom": 7.1, "centre_eV": -3.56, "lower_mark_eV": -5.2, "upper_mark_eV": -0.6}, "Cl 3p": {"electrons_per_atom": 5.6, "centre_eV": -1.82, "lower_mark_eV": -3.5, "upper_mark_eV": -0.7}}, "shares_within_0.3_eV_of_the_valence_band_top_percent": {"Cl 3p": 52, "Co 3d": 46, "Ca 3d": 1, "the rest": 1}, "shares_within_0.3_eV_of_the_conduction_band_bottom_percent": {"Cl 3p": 52, "Co 3d": 46, "the rest": 1}, "shares_of_the_highest_filled_state_percent": {"Co 3d": 50, "Cl 3p": 49, "the rest": 1}, "shares_of_the_lowest_empty_state_percent": {"Cl 3p": 50, "Co 3d": 48, "Ca 3d": 1, "the rest": 1}}, "structure": {"cell": {"a": 6.421, "b": 6.432, "c": 9.782, "alpha": 71.58, "beta": 71.65, "gamma": 60.12}, "sites": [["Cs", "1a", 0, 0, 0], ["Ca", "1h", 0.5, 0.5, 0.5], ["Co", "2i", 0.2449, 0.253, 0.2486], ["Cl", "2i", 0.102, 0.4363, 0.6711], ["Cl", "2i", 0.2094, 0.9033, 0.3267], ["Cl", "2i", 0.3088, 0.3448, 0.0071], ["Cl", "2i", 0.4362, 0.791, 0.6768]], "relaxed_in": "r²SCAN+U+rVV10 (U = 2.3 eV on Co)", "starting_structure": "a calculated one from the Alexandria database"}, "ground_state": {"method": "r²SCAN+U+rVV10", "program": "our DFT code", "energy_above_hull_meV_per_atom": 78, "magnetic_order": "antiferromagnetic", "kind_of_order_is_decided_in_this_method": false}, "notes_on_the_results": {"notes": ["The highest energy at which Cs 5p holds most of the states is −6.12 eV, and the next band begins 0.80 eV above that.", "The remaining notes are on the crystal's structure and ground state.", "The crystal's relaxation began in space group R-3 with 12 atoms in the primitive cell, and didn't keep that symmetry.", "The magnetic order is undecided, since the lowest states are too close to rank with confidence.", "The electrons with a U may settle in several states, and this is the lowest that a search found in this cell."]}, "run_times": {"this_property": ["Our DFT code, r²SCAN+U+rVV10 single point with density of states, 2 runs (24 atoms, 60 k-points, 324-point k-mesh for the density of states, spin-polarised): 4.8 to 5.6 min each on 16 vCPUs (Intel Xeon).", "Of these, the runs added for the analysis of the shells (methods run: r²SCAN+U+rVV10) used 76 vCPU-minutes.", "Of these, the runs added for the analysis of the band edges (methods run: r²SCAN+U+rVV10) used 90 vCPU-minutes.", "A calculation may also rest on runs that weren't added for it."]}}